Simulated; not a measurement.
{"formula": "Sc4Rh5Ga", "space_group": "P4/mmm", "property": "plasma frequency and Fermi velocity", "method": {"name": "r²SCAN", "program": "The DFT code and BoltzTraP2 26.3.1", "known_error": "In our tests on 28 metals, its plasma frequencies missed the measured ones by 13% in the median and were mostly too high, most of all in the magnets Fe and FeSn, at 1.7 and 2.6 times the measured."}, "notes": ["BoltzTraP2 interpolated the bands from 15351 irreducible k-points. The sums over the Fermi surface are at 300 K, without spin–orbit coupling. The plasma frequency is Drude's, unscreened. All electrons are taken to have one mean free path λ, which isn't calculated. Correlations that make electrons heavier are left out."], "caution": "Some of these results are doubtful; see the notes after them.", "values": {"plasma_frequency_eV": 2.61, "rms_fermi_velocity_1e5_m_per_s": 4.2, "resistivity_times_mean_free_path_1e-16_ohm_m2": 33.9, "lowest_plasma_frequency_eV": 2.21, "highest_plasma_frequency_eV": 2.79, "resistivity_times_mean_free_path_along_best_axis_1e-16_ohm_m2": 30.1, "resistivity_times_mean_free_path_along_worst_axis_1e-16_ohm_m2": 45.3}, "structure": {"cell": {"a": 3.184, "c": 15.685}, "sites": [["Sc", "2g", 0, 0, 0.103], ["Sc", "2g", 0, 0, 0.3086], ["Rh", "1c", 0.5, 0.5, 0], ["Rh", "2h", 0.5, 0.5, 0.205], ["Rh", "2h", 0.5, 0.5, 0.4101], ["Ga", "1b", 0, 0, 0.5]], "relaxed_in": "r²SCAN", "starting_structure": "a calculated one from the Alexandria database"}, "ground_state": {"method": "r²SCAN", "program": "dft", "energy_above_hull_meV_per_atom": 45, "magnetic_order": "none"}, "notes_on_the_results": {"notes": ["The plasma frequency is 2.79 eV in the ab plane and 2.21 along c, with a root mean square of 2.61. On their own k-mesh, these sums have 0.23 states per eV and atom at the Fermi level.", "The resistivity times λ is 30.1 × 10⁻¹⁶ Ω m² in the ab plane and 45.3 along c, with a harmonic mean of 33.9.", "These figures aren't quite converged: between the two densest k-meshes that were used, the lowest, the middle and the highest plasma frequency differ by 0.00, 0.12 and 0.12 eV, and their root mean square by 3%."]}, "run_times": {"this_property": ["r²SCAN single point with band energies (10 atoms, 288 k-points, bands at 63 k-points): 34 s on 4 vCPUs (Intel Xeon).", "r²SCAN single point with band energies, 29 runs (10 atoms, 288 k-points): from 12 s (bands at 144 k-points) to 65 s (bands at 1,181 k-points) on 16 vCPUs (Intel Xeon), summing to 17 min.", "BoltzTraP2, band interpolation and Boltzmann transport, 5 runs (10 atoms, 9 bands): from 8 s (144 irreducible k-points) to 38 s (2,079 irreducible k-points) on 4 vCPUs (Intel Xeon), summing to 79 s.", "BoltzTraP2, band interpolation and Boltzmann transport, 2 runs (10 atoms, 9 bands): 2.6 min (5,655 irreducible k-points) and 20 min (15,351 irreducible k-points) on 32 vCPUs (AMD EPYC).", "Together these used 17 vCPU-hours."]}}